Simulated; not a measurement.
{"formula": "TlCd2MnBr8", "space_group": "P-1", "property": "magnetic ground state among collinear orders", "method": {"name": "r²SCAN+U+rVV10 (U = 1.7 eV on Mn)", "program": "dft", "known_error": "On oxides and halides with a U in our tests, it told rightly whether a magnet has a net moment or is an antiferromagnet in 158 of 184, missed measured ordered moments by 0.3 μB on average, and gave an order to 10 of 11 that really have none. Its competing phases and elements may have used any of our builds. Put on one zero, their energies agreed within 0.13 meV per atom in nine of ten, but about one magnetic run in fifty ended in another state."}, "notes": ["The moments are spins alone, and a site's is that within a sphere whose radius is about 0.4 of its atom's shortest bond.", "A label such as Br1 counts that element's sites, in the structure's order.", "The values with spin–orbit coupling rest on a further run, with no atom moved and the spins started along c. All the others leave it out.", "In our tests on five chlorides and bromides, the gap in r²SCAN with a U was up to 1.5 eV too narrow."], "caution": "Some of these results are doubtful; see the notes after them.", "values": {"magnetic_order": "ferromagnetic", "kind_of_order_is_decided_in_this_method": false, "net_moment_μB_per_formula_unit": 4.0, "magnetisation_T": 0.13, "site_moments_μB": {"Mn": 4.09, "Br1": -0.07, "Br2": -0.06}, "with_spin_orbit": {"sizes_of_spin_moments_μB": {"Mn": 4.1}, "net_spin_moment_μB_per_formula_unit": 4.01}, "without_it_on_the_same_k_points": {"sizes_of_spin_moments_μB": {"Mn": 4.09}, "net_spin_moment_μB_per_formula_unit": 4.0}, "list_of_orders": [{"order": "parallel spins", "energy_meV_per_magnetic_atom": 0}, {"order": "spins opposed in none of the Mn–Mn pairs at 6.53 Å, none at 6.58 Å and all at 9.20 Å", "energy_meV_per_magnetic_atom": 0.3}, {"order": "spins opposed in all of the Mn–Mn pairs at 6.53 Å, all at 6.58 Å and all at 9.20 Å", "energy_meV_per_magnetic_atom": 0.6}, {"order": "spins opposed in all of the Mn–Mn pairs at 6.53 Å, all at 6.58 Å and none at 9.20 Å", "energy_meV_per_magnetic_atom": 2.2}]}, "structure": {"cell": {"a": 6.575, "b": 6.528, "c": 9.204, "alpha": 80.76, "beta": 86.55, "gamma": 70.78}, "sites": [["Tl", "1a", 0, 0, 0], ["Cd", "2i", 0.3833, 0.3643, 0.2825], ["Mn", "1b", 0, 0, 0.5], ["Br", "2i", 0.1817, 0.7161, 0.712], ["Br", "2i", 0.2389, 0.217, 0.5375], ["Br", "2i", 0.2854, 0.7852, 0.3022], ["Br", "2i", 0.3203, 0.3021, 0.0274]], "relaxed_in": "r²SCAN+U+rVV10 (U = 1.7 eV on Mn)", "starting_structure": "a calculated one from the Alexandria database"}, "ground_state": {"method": "r²SCAN+U+rVV10", "program": "dft", "energy_above_hull_meV_per_atom": 122}, "notes_on_the_results": {"notes": ["By their coarse meshes of k-points, the list's energies can be several meV off.", "The magnetic order is undecided, since the lowest states are too close to rank with confidence. One of them has opposed spins and no net moment, and the values are for another.", "This is the lowest state found from eight collinear starts. The list's distances and energies, per Mn, are from rougher runs with fewer k-points, on the structure relaxed from parallel spins. With the full k-points, and relaxed only where that promised a gain, the best other state lies 0.4 meV per Mn higher. The gap depends on the order: in r²SCAN+U+rVV10 and on the same k-points, another state, with opposed spins and no net moment, has a gap that is 0.09 eV wider. The list leaves out further states, from +2.5 up.", "The electrons with a U may settle in several states, and this is the lowest that a search found in this cell."]}}